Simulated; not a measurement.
{"formula": "Cr(PO4)F", "space_group": "C2/c", "property": "lattice thermal conductivity", "of": {"temperature_K": 600}, "method": {"name": "the phonons' Boltzmann equation with three-phonon, four-phonon and isotope scattering but none by electrons or spins, and wave-like tunnelling between branches, on forces from r²SCAN+U", "program": "The DFT code, phono3py 4.13 and FourPhonon 1.3, with our own scripts for the force constants", "known_error": "In our test of r²SCAN near 300 K on 44 crystals that are bonded in three dimensions, it lay typically 13% above single crystals' measured values and 50% above polycrystals', and one in ten was off by a factor of 2. None of those was a metal or a magnet, or held hydrogen."}, "notes": ["The crystal is taken as perfectly ordered, and any mixing of its elements on one kind of site, as in a solid solution, would usually lower the conductivity, and greatly if their masses differ widely.", "The conductivity is a mean over directions, for the perfect lattice as it is at 0 K, whether or not that survives to this temperature.", "The force constants were fitted to the forces in 100 randomly displaced supercells, without the long-range forces of Born charges, for which the crystal's gap in r²SCAN+U is too narrow.", "The forces are those of the ferromagnetic state that was calculated, at 0 K. Heat that the spins carry is left out, and so is their scattering of phonons. That scattering would lower the lattice's part, above all where the spins are disordered. In our test at 300 K, MnF₂, MnO and MnTe, and NiO and Fe₂O₃ with a U, came out at 0.7 to 1.4 times their measured conductivities, but Cr₂O₃ at 3.4 times.", "The strongest bonds set the cubic forces' share, which says little of a loosely held atom.", "The carriers' medians are weighted by the heat that each mode carries, and that of the free path needn't be the product of the other two. These medians follow whichever modes still carry the heat, so more scattering can raise them.", "Branches are counted from the lowest at each wavevector.", "The phonons' mesh has 490 wavevectors, and a listed mode's share of the heat is that of all its equivalent wavevectors together. The modes nearest Γ also stand for the longer waves that the mesh misses, so their shares, and those of the lowest frequencies, depend on the mesh. The four-phonon rates are sampled at random, so the lifetime and share of a mode that is scattered mostly that way can be far off.", "Tunnelling between branches is in the conductivity, and is left out of the shares of the heat and of the medians.", "As calculated, the crystal has no gap, or one of under 0.1 eV. Heat that electrons carry, which is most of a good metal's, is left out, and so is their scattering of phonons.", "An element's sites are numbered in the order in which the structure lists them.", "The heat capacity and the diffusivity too are the vibrations' alone.", "Wavevectors q are in the reciprocal axes of the conventional cell.", "The remaining notes are on the crystal's structure and ground state.", "r²SCAN+U can choose the wrong magnetic order, or give one to a crystal that really has none."], "values": {"conductivity_W_per_m_K": 3.7, "conductivity_by_axis_W_per_m_K": {"a": 3.4, "b": 3.3, "c": 4.2}, "principal_conductivities_W_per_m_K": [3.3, 3.4, 4.4], "isotopically_pure_conductivity_W_per_m_K": 3.7, "conductivity_in_100_nm_grains_W_per_m_K": 3.2, "conductivity_by_axis_within_one_100_nm_grain_W_per_m_K": {"a": 3.0, "b": 2.9, "c": 3.6}, "frequency_below_which_heat_is_carried_in_100_nm_grains_cm-1": {"50%": 108, "90%": 369}, "percent_of_heat_by_the_lowest_three_branches_in_100_nm_grains": 54, "lattice_thermal_diffusivity_mm2_per_s": 1.2, "isochoric_heat_capacity_MJ_per_m3_K": 3.12, "heat_carriers": {"median_free_path_nm": 5.8, "median_speed_km_per_s": 3.3, "median_lifetime_ps": 1.9, "percent_of_heat_capacity_that_carries_half_the_heat": 1.8}, "frequency_below_which_heat_is_carried_cm-1": {"50%": 96, "90%": 342}, "percent_of_heat_by_frequency_cm-1": {"0 to 50": 15, "50 to 100": 37, "100 to 150": 19, "150 to 200": 9, "200 to 250": 4, "250 to 300": 4, "300 to 350": 3, "350 to 400": 3, "400 to 450": 2, "over 450": 5}, "percent_of_heat_by_branch": {"1": 19, "2": 23, "3": 18, "4": 9, "5": 4, "6": 3, "7 to 42": 24}, "modes_that_carry_the_most_heat": [{"branch": 3, "at": "q = (0, 0, 1/7)", "equivalent_wavevectors": 2, "frequency_cm-1": 52, "speed_km_per_s": 6.7, "lifetime_ps": 15, "percent_of_heat": 3.8}, {"branch": 3, "at": "q = (1/7, 0, −1/7)", "equivalent_wavevectors": 2, "frequency_cm-1": 52, "speed_km_per_s": 6.8, "lifetime_ps": 11, "percent_of_heat": 2.9}, {"branch": 2, "at": "q = (1/7, 0, −1/7)", "equivalent_wavevectors": 2, "frequency_cm-1": 34, "speed_km_per_s": 4.9, "lifetime_ps": 18, "percent_of_heat": 2.6}, {"branch": 3, "at": "q = (0, 1/5, 0)", "equivalent_wavevectors": 2, "frequency_cm-1": 57, "speed_km_per_s": 6.3, "lifetime_ps": 9.2, "percent_of_heat": 2.6}, {"branch": 2, "at": "q = (0, 0, 1/7)", "equivalent_wavevectors": 2, "frequency_cm-1": 35, "speed_km_per_s": 4.9, "lifetime_ps": 16, "percent_of_heat": 2.2}, {"branch": 1, "at": "q = (1/7, 1/5, −1/7)", "equivalent_wavevectors": 4, "frequency_cm-1": 37, "speed_km_per_s": 4.0, "lifetime_ps": 8.8, "percent_of_heat": 1.6}, {"branch": 3, "at": "q = (1/7, 0, 0)", "equivalent_wavevectors": 2, "frequency_cm-1": 56, "speed_km_per_s": 6.6, "lifetime_ps": 4.3, "percent_of_heat": 1.1}, {"branch": 2, "at": "q = (1/7, 1/5, 0)", "equivalent_wavevectors": 4, "frequency_cm-1": 44, "speed_km_per_s": 3.3, "lifetime_ps": 9.0, "percent_of_heat": 1.1}], "heat_capacity_weighted_anharmonic_linewidth_percent_of_frequency": 3.6, "cubic_forces_at_classical_thermal_displacements_percent_of_harmonic": 22, "four_phonon_percent_of_heat_carrying_phonons_scattering": 24, "tunnelling_percent_of_conductivity": 16}, "structure": {"cell": {"a": 6.629, "b": 7.761, "c": 7.128, "beta": 117.02}, "sites": [["Cr", "4a", 0, 0, 0], ["P", "4e", 0, 0.3295, 0.25], ["O", "8f", 0.083, 0.2177, 0.1201], ["O", "8f", 0.1928, 0.4434, 0.4022], ["F", "4e", 0, 0.9121, 0.25]], "relaxed_in": "r²SCAN+U (U = 1 eV on Cr)", "starting_structure": "a calculated one from the Alexandria database"}, "ground_state": {"method": "r²SCAN+U", "program": "dft", "energy_above_hull_meV_per_atom": 45, "magnetic_order": "ferromagnetic"}, "notes_on_the_results": {"notes": ["The direction of the lowest principal value lies along b.", "The conductivity would be 32% higher without four-phonon scattering, and 2% lower in the relaxation-time approximation.", "Our own correction for the longest sound waves, which phono3py's mesh samples poorly, gives 9% of the conductivity.", "The grains' walls are taken to scatter every phonon. The conductivity in grains includes 0.61 W/(m K) of tunnelling, which was calculated again with the walls' scattering added to the modes' widths. The values by axis within one grain include tunnelling.", "Tunnelling isn't calculated again for the mean values without four-phonon scattering and with one isotope of each element, but is held at 0.60 W/(m K).", "By the fitted force constants, the lowest optical mode at Γ is 53 cm⁻¹, with 82% of its kinetic energy on O (54% on O2 and 28% on O1) and 11% on P; and the lowest mode of the waves that double the cell, at q = (1/2, 1/2, 1/2), is 63 cm⁻¹, with 82% of its kinetic energy on O (48% on O2 and 34% on O1). A mode can be low because its atoms are heavy, so these shares needn't show which atom is held most loosely.", "A separate calculation of its harmonic spectrum, by frozen waves, found no imaginary mode at its own wavevectors.", "The remaining notes are on the crystal's structure and ground state.", "In our tests on oxides of tetravalent or pentavalent Cr, so narrow a gap in r²SCAN with a U was typically a quarter of HSE06's. So it may be several times too narrow, though the only one that we could set against measurement was too wide."]}, "run_times": {"this_property": ["Drawing of randomly displaced supercells: 2 s on 4 vCPUs (AMD EPYC).", "r²SCAN+U single point, 104 runs (spin-polarised): from 42 s (42 atoms, 32 k-points) to 4.5 min (70 atoms, 80 k-points) on 16 vCPUs (AMD EPYC), summing to 2.4 h.", "phono3py and FourPhonon, phonon Boltzmann transport with three-phonon scattering and randomly sampled four-phonon processes, after a fit of force constants to given forces (14 atoms, 490 three-phonon q-points): 4.7 min on 16 vCPUs (AMD EPYC).", "Together these used 39 vCPU-hours."]}}